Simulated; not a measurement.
{"material": "amorphous SiO₂/largely crystalline HfO₂ with an oxide layer of 75% Lu and 25% V", "family": "dipole layers between amorphous silica and largely crystalline hafnia", "design": {"dopant": "Lu", "codopant": "V", "share": 25}, "added_cations_1e14_per_cm2": {"Lu": 5.44, "V": 1.81}, "method": "Learned potentials made this structure. NEP89 quenched the two films, and PET-MAD relaxed them, and then, with every mass set to 25 u, melted the middle of the stack at 5000 K, held it at 3200 K for 4.5 ps, cooled it to 1400 K in 9 ps and then to 100 K, and relaxed it. r²SCAN at 500 eV (PAW, Γ point, dipole correction) then relaxed it for up to 12 steps, towards 0.12 eV/Å. Atoms tagged 0 stayed where the potentials put them, and those tagged 2 moved as one body. The undoped stacks' and crystalline oxides' values were calculated beforehand in the DFT code, with the same PAW files. A threshold shift is the vacuum step of a blank, which is the same stack with a layer of HfO₂, less this stack's.", "check_against_measurements": "This method missed its check: for six elements, differences between mean shifts were 0.32 V off, where 0.25 was allowed and predicting no change gives 0.44. That supports a large change's direction, and not its size. The other quantities are unchecked. No measured shift was compared for Lu. No measured shift was compared for V.", "limits": "There is no silicon channel, gate metal or fixed charge, and the layer was put at the interface by hand. The potentials have no explicit long-range electrostatics. PET-MAD's energies favour large dipoles more than r²SCAN's do, so it probably exaggerates differences between layers. The slab's free faces can set its gap. The melt's height is fixed by an assumed volume for each oxide, which the added thickness mostly repeats.", "note": "This is one small glass. Its step scatters from glass to glass by 0.6 to 1.2 V, depending on the layer, so only the mean of many is a prediction. A state's shares are as the DFT code divides it among the atoms, and another division would give other shares.", "zero_of_the_shifts": "The blank only adds HfO₂ to HfO₂, which should shift nothing, yet its vacuum step lies 0.26 ± 0.05 V from that of the stack with no layer, for an unknown cause. So the zero of these shifts is unsure by about that much, and those from the blank were mostly more negative than the measured ones. This layer's mean shift is negative from the blank and positive from the stack with no layer, so the calculation doesn't show which way it moves a threshold.", "threshold_shift_of_all_cells_V": {"mean": -0.107, "standard_error": 0.081, "cells": 127, "mean_from_the_stack_with_no_layer": 0.166}, "r2SCAN": {"vacuum_step_hafnia_less_silica_eV": -2.325, "slab_gap_eV": 2.44, "highest_filled_state_shares": {"Si": 0.04, "O": 0.96, "Hf": 0.0, "Lu": 0.0, "V": 0.0}, "lowest_empty_state_shares": {"Si": 0.0, "O": 0.27, "Hf": 0.02, "Lu": 0.02, "V": 0.7}, "threshold_shift_V": 0.798, "largest_force_left_eV_per_angstrom": 0.115, "dopants": {"Lu": {"effective_coordination_number": 6.19, "oxygen_bond_angstrom": 2.255, "share_of_its_oxygens_on_Si": 0.33, "share_of_its_oxygens_on_Hf": 0.67}, "V": {"effective_coordination_number": 3.73, "oxygen_bond_angstrom": 1.723, "share_of_its_oxygens_on_Si": 0.11, "share_of_its_oxygens_on_Hf": 0.56}}, "Si_O_Si_bridges": 44, "oxygens_on_one_Si": 9, "O_O_bonds": 0}, "structure_from_the_learned_potentials": {"cell_angstrom": [10.5, 10.5, 29.0], "elements": "Si Si O O Si O Si O Si Si O O O O O O Si O O Si O O Si O O O O O Si O O O O Si O O Si Si O O Si O Si Si O O Si Si O O O O O O Si O O O O O O O Si O O Si O Si Si O O Si O O O Hf Hf O Hf Hf O Hf Hf O O O O O O Hf O O O O O O O O O Hf Hf O O O Hf Hf O O O Hf O O O O Hf O Hf O O Hf Hf O Hf Hf Hf Hf O O O O O Hf O Hf O O O O O Hf O O O Hf Lu O O Lu O Lu O V Lu O O O O O Lu O O O Lu V O O", "tags": "1010111100011110001000011011000000011001111000111010100111000110000100011122122211121221221112212221211211121222212111221211212111222211212111221111111111111111111111", "positions_angstrom": [[0.657, 3.572, 11.962], [3.743, 7.962, 6.296], [7.782, 4.953, 13.468], [6.683, 7.696, 8.19], [7.048, 4.931, 14.909], [9.617, 7.984, 10.792], [6.659, 9.501, 12.135], [2.702, 5.625, 9.326], [7.82, 4.75, 7.349], [2.595, 2.684, 7.625], [5.491, 1.182, 6.462], [3.77, 8.834, 11.286], [3.848, 6.296, 12.099], [6.179, 0.036, 13.293], [6.389, 9.91, 10.563], [7.615, 5.301, 8.867], [2.109, 6.927, 8.605], [10.08, 1.79, 8.461], [5.829, 6.914, 10.485], [6.416, 6.373, 9.075], [4.412, 10.348, 8.424], [3.906, 3.559, 7.944], [4.159, 0.345, 6.888], [8.22, 9.336, 12.435], [5.863, 8.147, 12.603], [9.396, 4.462, 7.185], [2.034, 4.316, 11.666], [4.399, 0.878, 10.866], [6.806, 7.455, 6.579], [1.114, 6.364, 7.473], [6.284, 1.548, 8.958], [2.072, 2.208, 9.061], [2.573, 7.153, 5.443], [4.028, 4.717, 9.065], [5.128, 5.672, 8.412], [0.252, 2.254, 11.028], [10.383, 8.678, 9.542], [6.64, 1.864, 7.393], [7.368, 5.939, 6.323], [2.922, 0.249, 13.138], [9.525, 8.388, 12.353], [10.221, 5.111, 14.665], [9.338, 5.413, 13.32], [9.496, 8.738, 6.651], [3.752, 9.564, 5.995], [1.523, 3.654, 6.952], [3.29, 10.406, 11.549], [0.733, 1.331, 9.647], [4.379, 4.2, 10.583], [0.493, 5.216, 5.256], [5.68, 5.729, 15.322], [6.892, 3.44, 7.116], [0.753, 2.838, 13.443], [9.544, 8.254, 8.212], [1.056, 6.641, 5.881], [9.958, 4.662, 12.03], [1.343, 7.957, 9.559], [0.237, 9.219, 12.934], [3.296, 7.754, 7.86], [2.926, 1.389, 6.734], [8.011, 1.134, 6.995], [9.351, 7.043, 13.276], [3.621, 4.651, 11.989], [10.473, 7.84, 5.698], [5.292, 7.533, 5.963], [9.605, 1.288, 6.967], [10.063, 10.273, 6.586], [5.386, 0.395, 9.671], [0.107, 3.94, 6.248], [7.954, 8.522, 6.108], [10.096, 2.412, 5.859], [4.761, 7.52, 11.585], [5.702, 5.6, 19.885], [2.254, 4.146, 18.654], [1.936, 4.04, 21.927], [8.655, 0.539, 23.309], [0.908, 3.557, 15.397], [4.654, 7.545, 21.734], [3.409, 0.541, 23.319], [6.07, 2.29, 22.209], [5.745, 7.901, 18.01], [9.716, 0.567, 19.55], [6.764, 2.07, 16.848], [9.906, 4.043, 21.723], [0.266, 3.002, 17.215], [9.905, 0.542, 21.727], [4.705, 2.294, 23.685], [2.851, 7.29, 18.931], [4.654, 0.545, 21.731], [0.822, 5.791, 22.209], [7.254, 3.834, 17.845], [5.253, 1.098, 15.571], [8.588, 5.549, 19.728], [9.904, 7.542, 21.724], [1.935, 7.543, 21.929], [8.65, 9.27, 19.76], [9.953, 2.294, 23.683], [7.513, 9.292, 23.733], [7.512, 5.787, 23.738], [4.657, 7.675, 19.645], [6.07, 9.291, 22.211], [5.985, 9.307, 20.093], [4.003, 3.977, 13.387], [2.262, 2.291, 23.744], [2.144, 5.978, 17.56], [7.252, 9.335, 18.255], [2.976, 0.25, 17.554], [2.263, 9.292, 23.744], [6.924, 9.439, 16.062], [3.407, 7.541, 23.321], [7.184, 0.541, 21.917], [4.655, 4.048, 21.733], [1.934, 0.541, 21.931], [0.73, 0.807, 15.206], [0.822, 2.291, 22.213], [4.915, 2.932, 17.482], [9.639, 7.288, 19.613], [0.092, 5.78, 17.716], [9.954, 9.287, 23.683], [8.658, 7.538, 23.31], [7.509, 3.854, 19.783], [7.511, 2.289, 23.732], [1.901, 1.989, 18.071], [1.936, 9.164, 18.414], [0.821, 9.29, 22.212], [4.681, 0.584, 19.576], [7.185, 4.041, 21.919], [8.049, 5.724, 15.942], [4.267, 5.411, 17.646], [8.54, 1.415, 15.589], [7.181, 7.539, 21.925], [3.407, 4.041, 23.32], [9.953, 5.788, 23.68], [8.658, 4.038, 23.308], [0.645, 9.168, 19.953], [8.492, 0.565, 17.849], [4.704, 5.792, 23.695], [0.778, 2.05, 19.889], [2.261, 5.792, 23.74], [4.328, 3.91, 19.115], [2.219, 5.053, 15.756], [0.665, 6.008, 20.159], [4.706, 9.294, 23.69], [6.067, 5.789, 22.216], [9.758, 7.039, 16.155], [4.367, 9.226, 15.113], [1.332, 7.894, 16.959], [6.487, 6.03, 17.412], [5.898, 2.533, 20.082], [0.805, 0.666, 12.819], [8.804, 2.446, 19.75], [5.794, 10.054, 14.978], [0.019, 4.154, 19.289], [3.521, 9.457, 19.72], [0.008, 10.282, 9.674], [8.481, 7.6, 17.863], [3.378, 2.088, 19.524], [9.54, 9.337, 15.856], [4.263, 4.07, 15.514], [1.88, 0.409, 10.916], [2.608, 2.503, 16.017], [6.579, 3.407, 15.28], [3.042, 0.48, 15.34], [9.771, 0.419, 16.22], [6.001, 0.52, 18.106], [0.492, 0.315, 17.895]]}, "structure_after_r2SCAN": {"cell_angstrom": [10.5, 10.5, 29.0], "elements": "Si Si O O Si O Si O Si Si O O O O O O Si O O Si O O Si O O O O O Si O O O O Si O O Si Si O O Si O Si Si O O Si Si O O O O O O Si O O O O O O O Si O O Si O Si Si O O Si O O O Hf Hf O Hf Hf O Hf Hf O O O O O O Hf O O O O O O O O O Hf Hf O O O Hf Hf O O O Hf O O O O Hf O Hf O O Hf Hf O Hf Hf Hf Hf O O O O O Hf O Hf O O O O O Hf O O O Hf Lu O O Lu O Lu O V Lu O O O O O Lu O O O Lu V O O", "tags": "1010111100011110001000011011000000011001111000111010100111000110000100011122122211121221221112212221211211121222212111221211212111222211212111221111111111111111111111", "positions_angstrom": [[0.653, 3.61, 11.834], [3.743, 7.962, 6.296], [7.746, 5.018, 13.173], [6.683, 7.696, 8.19], [7.014, 5.001, 14.618], [9.591, 7.965, 10.759], [6.663, 9.504, 12.031], [2.709, 5.632, 9.33], [7.82, 4.75, 7.349], [2.595, 2.684, 7.625], [5.491, 1.182, 6.462], [3.774, 8.817, 11.242], [3.862, 6.29, 12.084], [6.132, 0.126, 13.076], [6.403, 9.853, 10.458], [7.615, 5.301, 8.867], [2.109, 6.927, 8.605], [10.08, 1.79, 8.461], [5.856, 6.897, 10.499], [6.416, 6.373, 9.075], [4.412, 10.348, 8.424], [3.906, 3.559, 7.944], [4.159, 0.345, 6.888], [8.216, 9.373, 12.393], [5.871, 8.176, 12.582], [9.396, 4.462, 7.185], [2.032, 4.352, 11.581], [4.428, 0.866, 10.84], [6.806, 7.455, 6.579], [1.114, 6.364, 7.473], [6.284, 1.548, 8.958], [2.072, 2.208, 9.061], [2.573, 7.153, 5.443], [4.028, 4.717, 9.065], [5.128, 5.672, 8.412], [0.261, 2.255, 10.963], [10.378, 8.676, 9.532], [6.64, 1.864, 7.393], [7.368, 5.939, 6.323], [2.888, 0.273, 13.016], [9.519, 8.43, 12.294], [10.179, 5.118, 14.456], [9.312, 5.451, 13.116], [9.496, 8.738, 6.651], [3.752, 9.564, 5.995], [1.523, 3.654, 6.952], [3.29, 10.39, 11.455], [0.742, 1.309, 9.61], [4.406, 4.189, 10.56], [0.493, 5.216, 5.256], [5.654, 5.794, 15.045], [6.892, 3.44, 7.116], [0.721, 2.885, 13.315], [9.544, 8.254, 8.212], [1.056, 6.641, 5.881], [9.967, 4.721, 11.834], [1.341, 7.966, 9.555], [0.246, 9.24, 12.861], [3.296, 7.754, 7.86], [2.926, 1.389, 6.734], [8.011, 1.134, 6.995], [9.346, 7.087, 13.225], [3.615, 4.654, 11.926], [10.473, 7.84, 5.698], [5.292, 7.533, 5.963], [9.605, 1.288, 6.967], [10.063, 10.273, 6.586], [5.399, 0.381, 9.639], [0.107, 3.94, 6.248], [7.954, 8.522, 6.108], [10.096, 2.412, 5.859], [4.773, 7.516, 11.567], [5.724, 5.684, 19.587], [2.233, 4.238, 18.381], [1.933, 4.129, 21.603], [8.653, 0.628, 22.985], [0.895, 3.656, 15.209], [4.652, 7.634, 21.41], [3.406, 0.63, 22.995], [6.067, 2.38, 21.884], [5.744, 8.0, 17.693], [9.707, 0.675, 19.26], [6.822, 2.15, 16.554], [9.904, 4.133, 21.399], [0.223, 3.047, 16.988], [9.903, 0.631, 21.403], [4.702, 2.384, 23.361], [2.864, 7.389, 18.647], [4.652, 0.634, 21.407], [0.82, 5.88, 21.885], [7.286, 3.922, 17.532], [5.261, 1.206, 15.333], [8.588, 5.634, 19.424], [9.901, 7.632, 21.4], [1.932, 7.632, 21.605], [8.663, 9.356, 19.432], [9.95, 2.383, 23.359], [7.51, 9.381, 23.409], [7.51, 5.876, 23.414], [4.672, 7.77, 19.33], [6.067, 9.38, 21.887], [5.996, 9.402, 19.77], [3.972, 3.919, 13.289], [2.26, 2.381, 23.42], [2.117, 6.082, 17.298], [7.255, 9.425, 17.947], [3.034, 0.362, 17.379], [2.261, 9.381, 23.419], [6.947, 9.546, 15.78], [3.405, 7.631, 22.997], [7.182, 0.63, 21.593], [4.652, 4.138, 21.409], [1.932, 0.631, 21.607], [0.772, 0.849, 15.004], [0.819, 2.38, 21.888], [4.938, 3.024, 17.26], [9.629, 7.37, 19.291], [0.067, 5.836, 17.385], [9.951, 9.377, 23.359], [8.656, 7.627, 22.986], [7.484, 3.946, 19.468], [7.509, 2.378, 23.408], [1.908, 2.088, 17.841], [1.946, 9.247, 18.171], [0.818, 9.38, 21.888], [4.652, 0.682, 19.222], [7.182, 4.131, 21.594], [8.021, 5.811, 15.628], [4.253, 5.509, 17.387], [8.578, 1.509, 15.3], [7.179, 7.628, 21.601], [3.405, 4.13, 22.996], [9.951, 5.878, 23.356], [8.655, 4.128, 22.984], [0.647, 9.258, 19.675], [8.495, 0.687, 17.564], [4.702, 5.881, 23.371], [0.756, 2.155, 19.629], [2.259, 5.881, 23.416], [4.311, 4.019, 18.86], [2.214, 5.152, 15.511], [0.669, 6.109, 19.823], [4.704, 9.383, 23.365], [6.065, 5.878, 21.892], [9.744, 7.12, 15.83], [4.334, 9.321, 14.972], [1.305, 7.988, 16.725], [6.504, 6.124, 17.117], [5.9, 2.613, 19.776], [0.771, 0.702, 12.687], [8.791, 2.551, 19.454], [5.763, 10.144, 14.753], [-0.014, 4.233, 18.982], [3.531, 9.529, 19.465], [-0.041, 10.279, 9.691], [8.448, 7.657, 17.546], [3.366, 2.202, 19.295], [9.541, 9.43, 15.646], [4.253, 4.14, 15.37], [1.896, 0.382, 10.791], [2.597, 2.594, 15.844], [6.588, 3.474, 15.006], [3.054, 0.583, 15.153], [9.791, 0.514, 15.985], [6.02, 0.607, 17.801], [0.512, 0.401, 17.643]]}, "run_times": ["melt and quench of 2 cells with the learned potential PET-MAD, 64 runs (166 atoms): 2,154 to 5,784 s each on 4 vCPUs (AMD EPYC, Intel Xeon).", "r²SCAN relaxation, 128 runs (166 atoms): 105 to 1,331 s each on 16 vCPUs (AMD EPYC, Intel Xeon).", "HSE06 single point, 4 runs (166 atoms): 448 to 877 s each on 16 vCPUs (AMD EPYC, Intel Xeon)."]}